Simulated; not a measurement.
{"formula": "GaGeV8S16", "space_group": "P-4m2", "property": "Bader charges", "method": {"name": "r²SCAN, with Bader's analysis of the density", "program": "our DFT code", "known_error": "In our tests on over 100 crystals, our DFT code's and VASP's mean charges of an element differed by 0.01 e in the median, and by about 0.3 e at most, in perchlorates, where our DFT code's match a calculation with all the electrons."}, "notes": ["Sites are numbered by element in the order of the structure's list, and are given only where an element's atoms differ by 0.05 e or more.", "A Bader charge is not an oxidation state: in a salt it's usually smaller, and in an alloy it also counts how the atoms share the space.", "Our own script averages the atoms' charges, and gives any maximum of the density on a bond between two like atoms of a non-metal or metalloid to those atoms.", "The remaining notes are on the crystal's structure and ground state.", "r²SCAN can choose the wrong magnetic order, or give one to a crystal that really has none."], "caution": "The crystal's structure or ground state is in some doubt; see the notes after the results.", "values": {"mean_charges_e": {"Ga": 1.31, "Ge": 1.37, "V": 1.49, "S": -0.91}, "charges_of_unlike_sites_e": {"S1": -0.92, "S2": -0.96, "S3": -0.9, "S4": -0.86}, "mean_basin_volumes_Å3": {"Ga": 12.8, "Ge": 13.6, "V": 9.3, "S": 22.6}}, "structure": {"cell": {"a": 6.9, "c": 9.719}, "sites": [["Ga", "1a", 0, 0, 0], ["Ge", "1c", 0.5, 0.5, 0.5], ["V", "4j", 0.2169, 0, 0.3924], ["V", "4k", 0.2901, 0.5, 0.8956], ["S", "4j", 0.2535, 0, 0.6262], ["S", "4j", 0.2745, 0, 0.1337], ["S", "4k", 0.2348, 0.5, 0.6357], ["S", "4k", 0.2434, 0.5, 0.1289]], "relaxed_in": "r²SCAN", "starting_structure": "a calculated one from the Materials Project"}, "ground_state": {"method": "r²SCAN", "program": "our DFT code", "energy_above_hull_meV_per_atom": 2, "magnetic_order": "ferrimagnetic"}, "notes_on_the_results": {"notes": ["The remaining notes are on the crystal's structure and ground state.", "In its magnetic order, a distortion strains the crystal by up to 0.3% and shifts atoms by up to 0.03 Å, which is averaged out in the structure that is given.", "Calculated moments can open a gap as narrow as this crystal's in one that is really a metal, as r²SCAN's do in TaSe₂, though a real gap may also be wider."]}, "run_times": {"this_property": ["Our DFT code, r²SCAN single point with Bader charges (26 atoms, 96 k-points, spin-polarised): 2.3 min on 16 vCPUs (Intel Xeon)."]}}